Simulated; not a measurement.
{"fragment": "HCHO", "formula": "CH2O", "face": "Ru(10-15)", "about": "Part of a network of reactions for the thermal atomic layer deposition of Ru on itself. The slab was cut from the crystal at rev-vdW-DF2's lattice (a = 2.711, c = 4.276 Å), and is 7.2 Å thick, with its lowest 50% of atoms held. It has narrow (0001) terraces, between steps of both close-packed sorts. In rev-vdW-DF2's tests of this slab with Cl, CO and an adatom, a finer k-mesh than the energies' moved an energy of adsorption by up to 0.01 eV (0.6%), a wider cell (where the site was the same) by 0.01 eV (0.6%), and more held layers by 0.13 eV (7.0%), where the percentages are of those energies' mean size.", "method": "Plane-wave PAW DFT. rev-vdW-DF2 made the structures and vibrations, from starts that learned potentials proposed, and r²SCAN+rVV10, optB88-vdW and RPBE are single points on those structures. optB88-vdW is close kin to rev-vdW-DF2, so their agreement shows little, and RPBE has no dispersion, so it binds large fragments too weakly. A star marks what is adsorbed. Each fragment is alone in its cell on a clean face, where a film that grows is crowded and rough. Energies are electronic, with no zero-point energy unless they say so. The slab is Ru80, with its lowest 40 atoms held, in a cell of 1.35 nm² by 22.5 Å, with a dipole correction. Its k-mesh is 2×2 shifted for structures and 3×3 for energies, which are extrapolated from a Gaussian smearing of 0.2 eV. Each energy had a search for lower electronic states. rev-vdW-DF2's also tested for a magnet, and the other methods have spin only where it found one. Free molecules and solids were relaxed in rev-vdW-DF2 too, in cells and meshes of their own, and each method has one cutoff for them and the slab. Atoms count as bonded within 1.22 times the sum of their covalent radii plus 0.1 Å, and hollows of different stacking aren't told apart. Wavenumbers are with the slab held still, so by the reduced mass the stretch of a bond to one of its atoms is too low, by up to about half where that atom is much the lighter.", "search": "The learned potential PET-MAD relaxed 40 starts, which were made by docking it at random sites. It then tried 16 changes to the lowest. Another learned potential relaxed 96 more starts. DFT relaxed 5 of the proposed structures.", "known_errors": ["Against 9 binding energies of H, O and small molecules on Ru, Rh and Ir, derived from measurements, the mean absolute error was 0.33 eV (29% of the mean size) in rev-vdW-DF2, 0.49 (43%) in r²SCAN+rVV10, 0.33 (29%) in optB88-vdW and 0.29 (25%) in RPBE. In rev-vdW-DF2, all of them were too strong. RPBE's error is mostly that of NH₃ and two alkanes, which it binds too weakly or not at all. In rev-vdW-DF2, 7 differences between them of over 0.2 eV (0.61 on average) were 25% off, and 100% had the right sign. So rev-vdW-DF2 missed our pass mark (0.2 eV and 25%, with differences under 50% off and 85% right in sign). Trends between faces are barely tested. No measured case had a halogen, a precursor or a large ligand, or was on Mo or a compound.", "A random 75 early fragments were searched again, about three times as hard and from another seed. In rev-vdW-DF2 that found a state over 0.1 eV lower (3% of a mean formation energy) in 6 of them, by at most 0.8 eV. The larger ones among them had had about 50 to 65 starts on PET-MAD, where later ones have 112."], "first_starts_that_became_something_else_on_PET-MAD": {"CO* + 2 H*": 1, "HCO* + H*": 1}, "adsorption_energy_eV": {"reaction": "HCHO(g) → HCHO*", "rev-vdW-DF2": -1.82, "r²SCAN+rVV10": -2.06, "optB88-vdW": -1.79, "RPBE": -1.2, "range": "0.86 eV, 50% of their mean size (0.27 eV without RPBE)", "signs": "agree"}, "formation_energy_eV": {"reaction": "CH4(g) + H2O(g) → HCHO* + 2 H2(g)", "rev-vdW-DF2": 0.52, "r²SCAN+rVV10": 0.55, "optB88-vdW": 0.48, "RPBE": 1.17, "range": "0.69 eV, 101% of their mean size (0.07 eV without RPBE)", "signs": "agree"}, "desorption": {"about": "Whole, by detailed balance with an ideal gas, assuming that every collision sticks with no barrier, on 15 sites a nm². It may react sooner. The adsorbate's atoms vibrate harmonically on a rigid slab, with imaginary modes and those under 50 cm⁻¹ raised to that, which understates the entropy of what is loosely bound.", "°C": [200, 300, 400], "rev-vdW-DF2_zero_point_change_on_adsorbing_eV": 0.05, "free_energy_of_adsorption_at_10_Pa_eV": {"rev-vdW-DF2": [-0.58, -0.34, -0.09], "r²SCAN+rVV10": [-0.82, -0.58, -0.33], "optB88-vdW": [-0.55, -0.31, -0.06], "RPBE": [0.04, 0.28, 0.53]}, "log10_rate_constant_per_s": {"rev-vdW-DF2": [-2.0, 1.2, 3.4], "r²SCAN+rVV10": [-4.6, -0.9, 1.6], "optB88-vdW": [-1.7, 1.4, 3.6], "RPBE": [4.5, 6.6, 8.0], "range": [9.1, 7.5, 6.4], "range_without_RPBE": [2.9, 2.3, 2.0]}}, "in_rev-vdW-DF2": {"bonded": "C to 1 Ru; O to 1 Ru", "bonds_to_the_slab_Å": {"C1–Ru(s)": [2.12], "O4–Ru(s)": [1.93]}, "own_bonds_Å": {"C1–H2": 1.11, "C1–H3": 1.1, "C1–O4": 1.38}, "bader_charge_e": -0.51, "bader_charges_e": {"C1": 0.35, "H2": 0.04, "H3": 0.05, "O4": -0.95}, "work_function_eV": {"clean": 4.87, "with_it": 4.92}, "d_band_centre_of_the_bonded_atoms_when_clean_eV": -1.32, "largest_move_of_a_slab_atom_Å": 0.09, "wavenumbers_cm-1": "95 144 176 387 452 518 881 1087 1120 1369 2825 2949", "poses_and_their_eV_above_it_on_the_structures_mesh": [["C to 1 Ru; O to 1 Ru", 0.0], ["C to 1 Ru; O to 2 Ru", 0.04], ["C to 1 Ru; O to 2 Ru", 0.08], ["C to 1 Ru; O to 1 Ru", 0.09], ["C to 1 Ru; O to 2 Ru", 0.16]], "structure_Å": "C1 0.00 0.00 1.68; H2 0.69 0.53 2.38; H3 -1.06 0.26 1.84; O4 0.21 -1.36 1.66; Ru(s) 0.70 0.91 -0.10; Ru(s) 0.96 -1.71 -0.08"}, "run_times": ["a search for a fragment's poses with the learned potential PET-MAD (84 atoms): 333 s on 16 vCPUs (Intel Xeon).", "relaxations with a learned potential, and not DFT (84 atoms): 17 s on one shared H100.", "rev-vdW-DF2 relaxation of a slab, 6 runs (80 to 84 atoms): 45 to 573 s each on 16 vCPUs (AMD EPYC, Intel Xeon).", "rev-vdW-DF2 single point on a slab, with a search for lower electronic states, 4 runs (80 to 84 atoms): 29 to 672 s each on 16 vCPUs (AMD EPYC, Intel Xeon).", "r²SCAN+rVV10 single point on a slab, with a search for lower electronic states, 2 runs (80 to 84 atoms): 156 to 329 s each on 16 vCPUs (AMD EPYC, Intel Xeon).", "optB88-vdW single point on a slab, with a search for lower electronic states, 2 runs (80 to 84 atoms): 54 to 68 s each on 16 vCPUs (AMD EPYC).", "RPBE single point on a slab, with a search for lower electronic states, 2 runs (80 to 84 atoms): 37 to 244 s each on 16 vCPUs (AMD EPYC, Intel Xeon).", "rev-vdW-DF2 force constants of an adsorbate by finite differences in the DFT code (84 atoms): 734 s on 16 vCPUs (Intel Xeon)."]}